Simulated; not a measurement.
{"formula": "InGa3N4", "space_group": "P3m1", "property": "orbital make-up of the electronic states", "method": {"name": "r²SCAN, with Löwdin's projections of the states", "program": "our DFT code", "known_error": "In our tests on 61 crystals, our DFT code and VASP agreed within 0.05 eV on a centre and 1 point on a share nine times in ten, but another choice of orbitals often changes a share by 10 to 60% of itself, and typically moves a centre by 0.1 eV, or by 0.3 for an early metal's d and 0.7 for a metal's p."}, "notes": ["Our DFT code projects the states on free atoms' orbitals, made orthogonal by Löwdin's method, and our own script averages over energy, so counts and shares are approximate.", "A shell's centre is the mean energy of the middle 80% of its filled states, over all its element's atoms, and its marks are the means around their 10% and 90% points. Its count includes its share of the bonds, so a formally empty shell has one too.", "What a shell has below the lowest energy that is counted, as in the 2s bands of N, O and F, is left out, so its count can be short.", "Energies are from the valence-band top, and states are counted down to −12 eV, or −17 for In 5s and Ga 4s. A shell may have gaps between its marks, so its centre is a mean and needn't be a level. Weight in a distant band can pull a mark far out, and the centre too.", "The shares of the highest filled and the lowest empty state are means over any states that are degenerate with them. Those within 0.3 eV can differ, since a flatter band nearby can outweigh that state.", "These states are calculated without spin–orbit coupling, which would split In 5p."], "caution": "Some of these results are doubtful; see the notes after them.", "structure": {"cell": {"a": 3.267, "c": 10.718}, "sites": [["In", "1a", 0, 0, 0], ["Ga", "1a", 0, 0, 0.4997], ["Ga", "1b", "1/3", "2/3", 0.2605], ["Ga", "1b", "1/3", "2/3", 0.7387], ["N", "1a", 0, 0, 0.2031], ["N", "1a", 0, 0, 0.6814], ["N", "1b", "1/3", "2/3", 0.4422], ["N", "1b", "1/3", "2/3", 0.9181]], "relaxed_in": "r²SCAN", "starting_structure": "a calculated one from the Alexandria database"}, "values": {"filled_shells": {"In 5s": {"electrons_per_atom": 0.7, "centre_eV": -6.32, "lower_mark_eV": -15.2, "upper_mark_eV": -2.8}, "In 5p": {"electrons_per_atom": 1.0, "centre_eV": -3.44, "lower_mark_eV": -9.2, "upper_mark_eV": -1.2}, "Ga 4s": {"electrons_per_atom": 0.8, "centre_eV": -7.42, "lower_mark_eV": -15.9, "upper_mark_eV": -3.6}, "Ga 4p": {"electrons_per_atom": 0.9, "centre_eV": -3.48, "lower_mark_eV": -6.2, "upper_mark_eV": -1.7}, "N 2p": {"electrons_per_atom": 4.2, "centre_eV": -2.99, "lower_mark_eV": -6.0, "upper_mark_eV": -1.1}}, "shares_within_0.3_eV_of_the_valence_band_top_percent": {"N 2p": 91, "In 5p": 3, "the rest": 5}, "shares_within_0.3_eV_of_the_conduction_band_bottom_percent": {"Ga 4s": 29, "In 5s": 15, "N 2p": 15, "In 5p": 3, "Ga 4p": 2, "the rest": 36}, "shares_of_the_highest_filled_state_percent": {"N 2p": 93, "In 5p": 2, "the rest": 5}, "shares_of_the_lowest_empty_state_percent": {"Ga 4s": 35, "In 5s": 17, "N 2p": 5, "In 5p": 1, "the rest": 40}}, "ground_state": {"method": "r²SCAN", "program": "our DFT code", "energy_above_hull_meV_per_atom": 64, "magnetic_order": "none"}, "notes_on_the_results": {"notes": ["The rest of the states lies in shells that aren't named, such as most elements' outer s, or in no orbital, as between the atoms. At the lowest empty state it is so large that the named shells are a poor description.", "The remaining notes are on the crystal's structure and ground state.", "At its size, the gap in r²SCAN is typically 20 to 40% too narrow, by our tests, and can be under half the real one."]}, "run_times": {"this_property": ["Our DFT code, r²SCAN single point with density of states (8 atoms, 243 k-points, 2,400-point k-mesh for the density of states): 11 s on 16 vCPUs (AMD EPYC)."]}}